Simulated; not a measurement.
{"formula": "Ca4PdZn", "space_group": "P4/mmm", "property": "optical response and colour of a metal", "method": {"name": "r²SCAN", "program": "dft", "known_error": "In our tests on 21 metals, its reflectance near 633 nm missed the measured one by 4 percentage points in the median, but by 19 to 28 in copper, TiN and AuAl₂, and in an earlier test by 38 in VN."}, "notes": ["The spectrum is that of independent particles, without local fields or spin–orbit coupling. The free electrons' damping isn't calculated, but taken as 0.1 eV. The transitions between bands are smeared by 0.1 eV, and their lifetimes, which would smooth peaks and dips, are left out.", "A reflectance is a flat surface's at normal incidence, and the colour is that of its mirror reflection in daylight. They and ε are means over polarisations. The film is free-standing and has that mean ε, and the sunlight is AM1.5G. The sphere is far smaller than the wavelength, and a value for a range is a mean over photon energy.", "Local fields would change ε most for light polarised perpendicular to its layers.", "The lowest plasmon is taken as the first energy at which ε₁ rises through zero with an ε₂ under 2, or under 5 if that zero is sharp. The strongest peak of energy loss can lie far higher. Over 8 eV ε₁ often grazes zero, so the plasmon can be many eV wide, and another zero could have counted. Its energy hasn't been tested against measurement."], "structure": {"cell": {"a": 3.635, "c": 13.271}, "sites": [["Ca", "2g", 0, 0, 0.3649], ["Ca", "2h", 0.5, 0.5, 0.1259], ["Pd", "1a", 0, 0, 0], ["Zn", "1d", 0.5, 0.5, 0.5]], "relaxed_in": "r²SCAN", "starting_structure": "a calculated one from the Alexandria database"}, "values": {"unscreened_plasma_energy_of_free_electrons_eV": 4.03, "least_unscreened_plasma_energy_over_polarisations_eV": 3.72, "polarisation_of_plasmon_and_onset": "along c", "lowest_plasmon_eV": 9.31, "interband_onset_eV": null, "reflectance_percent": {"450 nm": 44, "550 nm": 69, "633 nm": 72, "650 nm": 72}, "permittivity_at_633_nm": {"ε1": -9.3, "ε2": 6.7}, "interband_ε2": {"0.5 eV": 67, "0.75 eV": 44, "1 eV": 24, "1.25 eV": 14, "1.5 eV": 11, "2 eV": 6.0, "3 eV": 3.9, "5 eV": 3.5}, "plasmonic_quality_−ε1/ε2_at_633_nm": 1.4, "colour_CIELAB": {"L*": 87, "a*": -7, "b*": 19, "C*": 20}, "sunlight_absorbed_by_an_opaque_piece_percent": 29, "daylight_through_a_10_nm_film_percent": 55, "width_of_hyperbolic_range_eV": 0.0, "absorption_of_a_small_sphere_in_water_um2_per_um3": {"400 to 700 nm": 54, "700 to 1350 nm": 5.5}, "mean_interband_ε2_from_800_to_2500_nm": 29}, "ground_state": {"method": "r²SCAN", "program": "dft", "energy_above_hull_meV_per_atom": 46, "magnetic_order": "none"}, "notes_on_the_results": {"notes": ["The free electrons' plasma energy is 4.03 eV (3.7 across c and 4.6 along c). The plasmon is given for light polarised along c, where the crystal conducts best. That polarisation's ε₁ first rises through zero at 2.73 eV, but with an ε₂ of 2.9 that is too damped to count as a plasmon. With such a loss a zero counts only if its width is under a fifth of its energy, and this one's width is 0.66 eV. The lowest zero that is sharp, or has little loss, is the plasmon at 9.31 eV.", "Up to 8 eV, the mean ε₂ of the transitions between bands has local peaks of 4.0 at 3.0 eV and 4.5 at 5.9 eV. For light polarised along c, the ε₂ of the transitions between bands is already over 1 at 0.3 eV, the lowest energy that is looked at, so no onset is given. A clear window, in which it stays under 1 just above the plasmon, is looked for only where the plasmon lies under 5 eV.", "At 633 nm, depending on the polarisation, it reflects 71% across c and 74% along c, a contrast of 3 points.", "Between 0.5 and 5 eV, a small sphere of it in water absorbs with its most prominent peak at 2.68 eV, where its cross-section for each volume is 93 μm² per μm³ and ε is −3.7 + 2.5i for the polarisation that absorbs most. The sphere's plasmon needs ε₁ near −3.5 and a small ε₂.", "From 4.53 eV to 5.53 eV, ε₁ is negative for one polarisation and positive for another, and that is the widest of several such stretches. But to count as hyperbolic it has to be larger in size than ε₂ in both, and no such range is 0.05 eV wide. Within that stretch it comes nearest at 5.22 eV, where ε is −0.44 + 3.4i across c and 0.49 + 3.7i along c."]}, "run_times": {"this_property": ["r²SCAN single point with independent-particle optics (6 atoms, 324 k-points, 162-point k-mesh for the optics, 109 bands, k·p interpolation between the k-points): 73 s on 4 vCPUs (Intel Xeon)."]}}